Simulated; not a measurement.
{"formula": "Y8PdTe4Se3", "space_group": "R-3m", "property": "Bader charges", "method": {"name": "r²SCAN+rVV10, with Bader's analysis of the density", "program": "our DFT code", "known_error": "In our tests on over 100 crystals, our DFT code's and VASP's mean charges of an element differed by 0.01 e in the median, and by about 0.3 e at most, in perchlorates, where our DFT code's match a calculation with all the electrons."}, "notes": ["Sites are numbered by element in the order of the structure's list, and are given only where an element's atoms differ by 0.05 e or more.", "A Bader charge is not an oxidation state: in a salt it's usually smaller, and in an alloy it also counts how the atoms share the space.", "Our own script averages the atoms' charges, and gives any maximum of the density on a bond between two like atoms of a non-metal or metalloid to those atoms.", "Electrons between the atoms, as in an electride, count as an atom's unless the density has a maximum there.", "The values leave out spin–orbit coupling."], "structure": {"cell": {"a": 8.391, "c": 20.944}, "sites": [["Y", "6c", 0, 0, 0.2588], ["Y", "18h", 0.1599, 0.8401, 0.0731], ["Pd", "3a", 0, 0, 0], ["Te", "3b", 0, 0, 0.5], ["Te", "9d", 0.5, 0, 0.5], ["Se", "9e", 0.5, 0, 0]], "relaxed_in": "r²SCAN+rVV10", "starting_structure": "a calculated one from the Alexandria database"}, "values": {"mean_charges_e": {"Y": 1.68, "Pd": -2.56, "Te": -1.48, "Se": -1.66}, "charges_of_unlike_sites_e": {"Te1": -1.41, "Te2": -1.5}, "mean_basin_volumes_Å3": {"Y": 16.6, "Pd": 35.4, "Te": 40.0, "Se": 32.5}}, "ground_state": {"method": "r²SCAN+rVV10", "program": "our DFT code", "energy_above_hull_meV_per_atom": 25, "magnetic_order": "none"}, "run_times": {"this_property": ["Our DFT code, r²SCAN+rVV10 single point with Bader charges (16 atoms, 8×8×8 k-mesh): 39 s on 16 vCPUs (AMD EPYC)."]}}